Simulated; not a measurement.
{"material": "amorphous Zn₄₈Hf₂₆Sn₁₆Ga₁₀ oxide", "family": "amorphous oxide semiconductors", "design": {"base": "Zn", "second": "Sn", "second_percent": 16, "third": "Ga", "third_percent": 10, "fourth": "Hf", "fourth_percent": 26}, "nominal_atomic_percent": {"Ga": 4.05, "Hf": 10.53, "O": 59.51, "Sn": 6.48, "Zn": 19.43}, "method": "One cell of this glass, which learned potentials quenched from the melt and DFT then relaxed. One cell's values scatter about the glass's. Springs kept the hot anions from pairing. So fast a quench leaves more disorder than a real glass has, and the composition may really crystallise or unmix. VASP then calculated the cells in r²SCAN+rVV10 at one k-point, without spin. A cell counts as relaxed if no force is over 0.15 eV/Å. A learned potential proposes how the ions follow a strain or a field, and directions in which it slides are pinned. That can leave one cell's modulus a fifth too high. The moduli are Voigt's averages, an upper bound. Neighbours are counted within 1.32 times the cation's usual distance to its three nearest anions, and their means are over the cations. The mean bond length averages each kind of bond's median. The formation energy is from the elements' crystals and molecules, whose runs had their own cutoff and k-meshes, with no correction. The electrons' responses are plain r²SCAN's. ε∞ is from our DFT code, by perturbation theory on a 3×3×3 mesh, with the cells as VASP had relaxed them. The ions' part of κ is VASP's, with Born charges from a finite field at one k-point. The spectrum is VASP's, of independent electrons on a 3×3×3 mesh, with the empty bands raised by HSE06's shift. Tauc's line is fitted where α is 30,000 to 200,000 per cm, and no gap is given where it ends well below the cells' lowest transitions. The index is at 633 nm, from our DFT code's ε∞, with that spectrum's dispersion.", "check_against_measurements": {"summary": "Against measurements on dense films and bulk glasses of oxides and oxynitrides, this method's mean error, and its root-mean-square error in a change, were: density 1% low and 5% (45 cases); Young's modulus 18% low and 21% (29 cases); index 1% high and 3% (34 cases); dielectric constant κ 3% low and 37% (76 cases); Tauc gap 13% low and 23% (31 cases, and 1 with no value). Over amorphous materials of all sorts, they were 1% high and 2% for 50 bond lengths, and 1% high and 13% for 53 coordination numbers. No formation energy or thermal conductivity was compared. Those cases had ε∞ from VASP's finite field at one k-point, so the index and κ with our DFT code's ε∞ haven't been compared with measurements.", "properties": {"density": {"bar": "met", "least_change_taken_as_resolved": "12%"}, "Young's modulus": {"bar": "missed, with an error in a change of 21% (23% among films), against a bar of 11% and 64% for predicting no change", "least_change_taken_as_resolved": "26%"}, "refractive index": {"bar": "missed, with an error in a change of 4.1% among films, against a bar of 3.5% and 19% for predicting no change", "least_change_taken_as_resolved": "7%"}, "dielectric constant κ": {"bar": "missed, with an error in a change of 37% (45% among films), against a bar of 15% and 90% for predicting no change", "least_change_taken_as_resolved": "57%"}, "mean bond length": {"bar": "missed, with an error in a change of 2.7% among films, against a bar of 2% and 22% for predicting no change", "least_change_taken_as_resolved": "4%"}, "mean coordination number": {"bar": "missed, with an error in a change of 13% (15% among films), against a bar of 10% and 69% for predicting no change", "least_change_taken_as_resolved": "17%"}}}, "atoms_in_the_cell": {"Ga": 4, "Hf": 10, "O": 60, "Sn": 7, "Zn": 20}, "density_g_per_cm3": 7.043, "youngs_modulus_gpa": 113.385, "mean_coordination": 5.146, "mean_bond_length_angstrom": 2.027, "formation_energy_ev_per_atom": -2.296, "static_dielectric_constant": 16.59, "refractive_index": 2.069, "bulk_modulus_gpa": 123.923, "shear_modulus_gpa": 42.072, "electronic_dielectric_constant": 4.142, "hse06_gap_between_levels_at_gamma_ev": 3.499, "failures": [], "structure_from_the_learned_potential": {"cubic_cell_side_angstrom": 10.675, "positions_angstrom": {"Ga": [[3.631, 9.617, 5.925], [7.905, 3.143, 5.015], [6.992, 1.32, 9.888], [3.309, 9.745, 10.638]], "Hf": [[4.97, 6.89, 1.042], [9.51, 5.004, 7.376], [5.781, 4.929, 3.742], [1.96, 2.358, 6.829], [0.981, 2.611, 3.087], [5.527, 1.596, 5.538], [9.034, 1.179, 7.397], [4.165, 1.949, 2.309], [6.705, 8.042, 4.303], [4.641, 4.031, 9.667]], "O": [[9.386, 6.966, 2.687], [0.348, 1.557, 7.714], [5.63, 3.29, 2.553], [4.374, 0.065, 1.245], [8.764, 4.098, 0.674], [1.995, 1.095, 2.096], [7.411, 1.601, 4.069], [0.444, 1.212, 10.407], [2.092, 6.293, 8.267], [6.093, 3.577, 5.389], [6.392, 6.662, 2.721], [7.074, 1.275, 1.043], [1.608, 6.659, 3.81], [4.973, 10.572, 6.709], [10.559, 4.218, 8.871], [8.908, 9.946, 8.026], [2.877, 3.268, 3.194], [1.183, 3.841, 0.753], [6.367, 8.423, 0.814], [3.111, 8.086, 6.799], [1.851, 9.356, 1.013], [10.596, 9.802, 3.282], [3.825, 2.924, 0.528], [4.086, 8.148, 10.101], [3.373, 5.565, 10.556], [9.627, 0.367, 5.462], [6.295, 10.385, 9.223], [9.632, 9.308, 0.595], [0.973, 8.899, 8.918], [1.174, 1.775, 4.886], [1.79, 4.192, 6.154], [7.664, 8.863, 5.789], [4.874, 8.452, 4.806], [8.531, 1.967, 9.182], [8.296, 7.252, 10.221], [0.352, 6.388, 0.112], [7.737, 5.141, 8.152], [5.619, 2.372, 9.156], [7.864, 4.227, 3.504], [9.937, 7.028, 7.958], [0.025, 4.335, 3.241], [9.107, 3.198, 6.356], [2.521, 9.431, 4.372], [3.002, 0.413, 9.41], [7.534, 9.512, 2.988], [7.15, 1.188, 6.684], [2.617, 3.406, 8.822], [0.244, 8.54, 5.705], [5.884, 7.737, 7.977], [9.942, 5.828, 5.6], [5.91, 5.316, 10.623], [6.998, 6.217, 5.176], [2.213, 0.123, 6.628], [3.932, 8.158, 2.266], [3.969, 2.433, 6.559], [4.312, 5.691, 5.035], [4.145, 5.652, 2.514], [4.711, 5.268, 7.927], [9.917, 1.431, 2.404], [4.604, 0.845, 3.953]], "Sn": [[8.79, 0.247, 3.655], [0.87, 10.397, 5.154], [0.331, 10.617, 1.298], [3.47, 7.179, 3.948], [3.938, 7.152, 8.347], [10.161, 7.938, 9.821], [1.511, 5.055, 9.727]], "Zn": [[0.919, 5.156, 4.797], [3.758, 4.475, 6.389], [1.176, 7.743, 7.271], [7.564, 3.005, 1.882], [10.174, 5.277, 1.556], [2.849, 4.537, 1.634], [8.252, 8.015, 1.483], [7.816, 5.317, 10.122], [6.253, 10.24, 1.482], [8.829, 5.759, 4.075], [1.086, 0.072, 8.712], [2.204, 2.123, 10.395], [9.904, 2.845, 10.266], [6.811, 9.852, 7.28], [6.469, 6.07, 7.057], [4.649, 0.769, 8.468], [6.778, 8.456, 9.582], [0.104, 7.852, 3.736], [9.268, 8.491, 6.767], [3.082, 9.918, 2.604]]}}, "structure_relaxed_by_dft": {"cubic_cell_side_angstrom": 10.677, "positions_angstrom": {"Ga": [[3.63, 9.632, 5.903], [7.899, 3.131, 5.028], [6.999, 1.315, 9.895], [3.313, 9.742, 10.63]], "Hf": [[4.964, 6.89, 1.03], [9.52, 5.008, 7.382], [5.787, 4.922, 3.736], [1.963, 2.357, 6.849], [0.974, 2.616, 3.091], [5.533, 1.587, 5.532], [9.029, 1.178, 7.405], [4.162, 1.941, 2.3], [6.701, 8.045, 4.281], [4.638, 4.033, 9.659]], "O": [[9.381, 6.97, 2.696], [0.342, 1.547, 7.714], [5.634, 3.279, 2.549], [4.371, 0.069, 1.241], [8.773, 4.106, 0.672], [1.99, 1.101, 2.093], [7.381, 1.577, 4.091], [0.442, 1.203, 10.416], [2.104, 6.303, 8.272], [6.079, 3.579, 5.392], [6.389, 6.662, 2.716], [7.103, 1.263, 1.054], [1.606, 6.681, 3.831], [4.982, 10.575, 6.697], [10.575, 4.216, 8.869], [8.865, 9.93, 8.035], [2.878, 3.263, 3.2], [1.183, 3.829, 0.753], [6.359, 8.414, 0.806], [3.115, 8.093, 6.785], [1.851, 9.358, 1.014], [10.585, 9.812, 3.29], [3.834, 2.921, 0.529], [4.085, 8.133, 10.096], [3.366, 5.558, 10.575], [9.619, 0.393, 5.471], [6.277, 10.39, 9.229], [9.638, 9.31, 0.602], [0.982, 8.899, 8.917], [1.172, 1.785, 4.891], [1.788, 4.188, 6.16], [7.675, 8.883, 5.749], [4.871, 8.46, 4.797], [8.543, 1.971, 9.19], [8.302, 7.263, 10.217], [0.354, 6.392, 0.114], [7.742, 5.136, 8.149], [5.632, 2.387, 9.168], [7.864, 4.211, 3.505], [9.95, 7.02, 7.969], [0.034, 4.347, 3.246], [9.113, 3.198, 6.37], [2.499, 9.453, 4.366], [3.006, 0.421, 9.401], [7.536, 9.508, 2.977], [7.146, 1.215, 6.698], [2.625, 3.403, 8.824], [0.228, 8.561, 5.716], [5.897, 7.754, 7.962], [9.95, 5.848, 5.612], [5.908, 5.316, 10.631], [7.012, 6.219, 5.158], [2.212, 0.131, 6.636], [3.931, 8.15, 2.264], [3.975, 2.421, 6.57], [4.33, 5.694, 5.045], [4.149, 5.646, 2.524], [4.721, 5.276, 7.928], [9.914, 1.445, 2.427], [4.59, 0.834, 3.95]], "Sn": [[8.779, 0.245, 3.664], [0.859, 10.413, 5.164], [0.332, 10.618, 1.312], [3.475, 7.166, 3.946], [3.951, 7.161, 8.325], [10.171, 7.948, 9.824], [1.516, 5.064, 9.731]], "Zn": [[0.925, 5.169, 4.809], [3.763, 4.464, 6.389], [1.179, 7.739, 7.253], [7.58, 3.01, 1.869], [10.179, 5.289, 1.564], [2.853, 4.532, 1.646], [8.249, 8.011, 1.479], [7.816, 5.323, 10.122], [6.254, 10.234, 1.482], [8.832, 5.748, 4.086], [1.097, 0.072, 8.716], [2.205, 2.113, 10.408], [9.926, 2.848, 10.277], [6.806, 9.838, 7.272], [6.477, 6.07, 7.045], [4.653, 0.789, 8.456], [6.796, 8.476, 9.576], [0.09, 7.859, 3.747], [9.247, 8.465, 6.772], [3.089, 9.913, 2.607]]}}, "run_times": ["r²SCAN response to a field in our DFT code, 4 runs (99 to 101 atoms): 32 to 38 s each on one H100."]}